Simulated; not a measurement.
{"material": "amorphous Ta₆₄Hf₃₆ oxide", "family": "amorphous high-κ oxides", "design": {"base": "Hf", "second": "Ta", "second_percent": 64, "third": null, "third_percent": 0, "fourth": null, "fourth_percent": 0, "nitrogen": 0}, "nominal_atomic_percent": {"Hf": 10.84, "O": 69.88, "Ta": 19.28}, "method": "One cell of this glass, which learned potentials quenched from the melt and DFT then relaxed. One cell's values scatter about the glass's. Springs kept the hot anions from pairing. So fast a quench leaves more disorder than a real glass has, and the composition may really crystallise or unmix. VASP then calculated the cells in r²SCAN+rVV10 at one k-point, without spin. A learned potential proposes how the ions follow a strain or a field, and directions in which it slides are pinned. That can leave one cell's modulus a fifth too high. The moduli are Voigt's averages, an upper bound. Neighbours are counted within 1.32 times the cation's usual distance to its three nearest anions, and their means are over the cations. The mean bond length averages each kind of bond's median. The formation energy is from the elements' crystals and molecules, with no correction. The electrons' responses are plain r²SCAN's. The spectrum is of independent electrons on a finer mesh, with the empty bands raised by HSE06's shift. Tauc's line is fitted where α is 30,000 to 200,000 per cm, and no gap is given where it ends well below the cells' lowest transitions. The index is at 633 nm, from ε∞ in a finite field, with that spectrum's dispersion.", "check_against_measurements": {"summary": "Against measurements on dense films and bulk glasses of oxides and oxynitrides, this method's mean error, and its root-mean-square error in a change, were: density 1% low and 5% (45 cases); Young's modulus 18% low and 21% (29 cases); index 1% high and 3% (34 cases); dielectric constant κ 3% low and 37% (76 cases); Tauc gap 13% low and 23% (31 cases, and 1 with no value). Over amorphous materials of all sorts, they were 1% high and 2% for 50 bond lengths, and 1% high and 13% for 53 coordination numbers. No formation energy or thermal conductivity was compared.", "properties": {"density": {"bar": "met", "least_change_taken_as_resolved": "12%"}, "Young's modulus": {"bar": "missed, with an error in a change of 21% (23% among films), against a bar of 11% and 64% for predicting no change", "least_change_taken_as_resolved": "26%"}, "refractive index": {"bar": "missed, with an error in a change of 4.1% among films, against a bar of 3.5% and 19% for predicting no change", "least_change_taken_as_resolved": "7%"}, "dielectric constant κ": {"bar": "missed, with an error in a change of 37% (45% among films), against a bar of 15% and 90% for predicting no change", "least_change_taken_as_resolved": "57%"}, "Tauc gap": {"bar": "missed, with an error in a change of 23%, against a bar of 9% and 39% for predicting no change", "least_change_taken_as_resolved": "26%"}, "mean bond length": {"bar": "missed, with an error in a change of 2.7% among films, against a bar of 2% and 22% for predicting no change", "least_change_taken_as_resolved": "4%"}, "mean coordination number": {"bar": "missed, with an error in a change of 13% (15% among films), against a bar of 10% and 69% for predicting no change", "least_change_taken_as_resolved": "17%"}}}, "atoms_in_the_cell": {"Hf": 11, "O": 72, "Ta": 20}, "density_g_per_cm3": 7.39, "youngs_modulus_gpa": 69.941, "mean_coordination": 5.355, "mean_bond_length_angstrom": 1.967, "formation_energy_ev_per_atom": -3.216, "static_dielectric_constant": 15.158, "refractive_index": 1.996, "tauc_gap_ev": 5.099, "bulk_modulus_gpa": 45.208, "shear_modulus_gpa": 28.153, "electronic_dielectric_constant": 3.845, "hse06_gap_between_levels_at_gamma_ev": 4.954, "failures": [], "structure_from_the_learned_potential": {"cubic_cell_side_angstrom": 11.562, "positions_angstrom": {"Hf": [[8.688, 11.203, 10.948], [0.605, 5.271, 3.981], [9.767, 7.715, 0.439], [7.199, 7.224, 2.3], [8.443, 4.002, 3.931], [10.901, 6.716, 7.443], [5.164, 1.884, 3.206], [4.449, 2.163, 7.305], [5.511, 10.669, 1.204], [9.801, 0.496, 4.841], [5.665, 7.906, 7.134]], "O": [[1.785, 10.935, 0.576], [8.801, 0.337, 6.633], [2.534, 10.487, 9.381], [3.301, 4.644, 1.362], [9.351, 7.512, 8.486], [7.38, 4.015, 5.62], [0.1, 11.538, 5.209], [7.528, 5.244, 9.321], [6.34, 8.153, 9.044], [3.185, 2.025, 0.146], [7.386, 7.724, 4.359], [5.265, 4.058, 3.222], [1.06, 1.303, 10.165], [0.811, 4.259, 2.344], [5.14, 9.218, 5.647], [0.377, 5.445, 6.173], [2.272, 9.881, 6.785], [2.651, 7.89, 10.23], [3.071, 2.458, 2.992], [4.498, 7.034, 3.985], [2.541, 1.301, 6.41], [10.236, 4.868, 4.41], [7.229, 2.244, 3.263], [7.336, 10.701, 0.704], [6.501, 6.2, 6.922], [7.526, 4.049, 0.416], [8.962, 9.045, 10.662], [9.344, 3.264, 2.272], [10.169, 0.562, 2.858], [0.478, 10.109, 2.736], [4.537, 2.121, 5.112], [9.003, 8.08, 2.135], [8.87, 1.385, 0.329], [9.542, 0.753, 9.342], [0.736, 7.22, 3.53], [0.037, 5.655, 9.082], [3.256, 3.755, 6.638], [5.338, 6.427, 1.483], [8.203, 2.748, 7.954], [4.815, 9.007, 0.164], [5.899, 1.727, 1.098], [3.977, 1.609, 9.211], [0.135, 8.152, 0.873], [2.774, 7.366, 1.502], [8.934, 10.259, 4.494], [10.506, 10.881, 0.232], [6.773, 1.289, 9.966], [9.69, 2.525, 5.22], [9.562, 4.958, 7.152], [4.491, 11.528, 11.224], [5.006, 6.31, 10.475], [5.393, 3.775, 10.725], [6.055, 0.915, 7.238], [0.861, 3.245, 5.0], [7.66, 6.812, 0.232], [0.749, 1.679, 1.434], [5.893, 8.986, 2.528], [7.658, 5.479, 2.959], [10.287, 5.811, 0.148], [2.896, 9.298, 3.334], [11.436, 2.709, 7.56], [2.746, 4.951, 4.155], [3.782, 7.828, 7.743], [7.62, 8.948, 6.952], [10.121, 7.761, 5.818], [0.234, 0.066, 8.016], [0.724, 8.07, 8.046], [1.333, 4.088, 11.286], [4.981, 11.458, 2.978], [5.675, 3.636, 7.813], [10.468, 3.15, 10.111], [7.812, 10.65, 9.036]], "Ta": [[2.016, 3.13, 1.342], [4.599, 8.872, 3.908], [4.232, 5.438, 2.748], [10.739, 3.833, 6.183], [1.323, 8.44, 2.301], [7.726, 0.951, 8.034], [6.647, 5.375, 10.896], [2.769, 3.17, 4.983], [3.946, 7.449, 11.527], [11.145, 1.638, 9.094], [7.927, 2.518, 1.38], [8.063, 8.758, 8.958], [11.309, 4.727, 10.612], [1.349, 11.457, 6.578], [2.596, 0.249, 10.777], [2.367, 8.761, 8.503], [5.194, 1.951, 10.741], [11.471, 11.553, 1.659], [8.588, 8.667, 5.328], [7.27, 4.464, 7.409]]}}, "structure_relaxed_by_dft": {"cubic_cell_side_angstrom": 11.48, "positions_angstrom": {"Hf": [[8.654, 11.122, 10.85], [0.591, 5.276, 3.928], [9.685, 7.662, 0.458], [7.137, 7.184, 2.312], [8.349, 3.959, 3.933], [10.797, 6.707, 7.379], [5.138, 1.808, 3.225], [4.445, 2.182, 7.254], [5.523, 10.614, 1.185], [9.633, 0.516, 4.748], [5.607, 7.84, 6.992]], "O": [[1.8, 10.707, 0.611], [8.738, 0.292, 6.57], [2.538, 10.425, 9.277], [3.321, 4.596, 1.411], [9.249, 7.432, 8.453], [7.296, 3.929, 5.625], [0.015, 0.013, 5.121], [7.495, 5.171, 9.343], [6.18, 8.121, 8.921], [3.178, 1.95, 0.168], [7.257, 7.651, 4.39], [5.192, 3.996, 3.332], [1.03, 1.247, 10.162], [0.782, 4.234, 2.29], [5.1, 9.272, 5.602], [0.366, 5.447, 6.108], [2.24, 9.854, 6.662], [2.659, 7.854, 10.101], [3.077, 2.413, 2.996], [4.525, 7.124, 3.875], [2.466, 1.401, 6.326], [10.139, 4.849, 4.369], [7.195, 2.139, 3.302], [7.367, 10.715, 0.784], [6.497, 6.139, 6.899], [7.427, 3.943, 0.507], [8.817, 8.968, 10.619], [9.276, 3.221, 2.281], [9.967, 0.569, 2.75], [0.383, 10.044, 2.758], [4.527, 2.015, 5.111], [8.975, 7.982, 2.201], [8.949, 1.409, 0.259], [9.488, 0.723, 9.243], [0.726, 7.209, 3.46], [0.062, 5.643, 9.0], [3.367, 3.821, 6.52], [5.335, 6.324, 1.414], [8.214, 2.711, 7.929], [4.855, 8.94, 0.135], [5.836, 1.589, 1.144], [3.934, 1.601, 9.138], [0.139, 8.125, 0.807], [2.777, 7.317, 1.464], [8.722, 10.234, 4.375], [10.47, 10.745, 0.177], [6.758, 1.268, 9.933], [9.617, 2.516, 5.185], [9.475, 4.942, 7.108], [4.476, 11.401, 11.106], [4.976, 6.239, 10.345], [5.306, 3.729, 10.75], [6.004, 0.892, 7.2], [0.861, 3.258, 4.954], [7.637, 6.752, 0.267], [0.806, 1.621, 1.496], [5.927, 8.948, 2.455], [7.51, 5.42, 2.992], [10.238, 5.762, 0.186], [2.856, 9.304, 3.272], [11.401, 2.716, 7.515], [2.705, 4.968, 4.102], [3.713, 7.739, 7.566], [7.57, 8.89, 6.895], [10.066, 7.772, 5.768], [0.254, 0.083, 7.945], [0.67, 8.076, 7.984], [1.386, 4.032, 11.168], [4.927, 11.234, 3.054], [5.681, 3.587, 7.877], [10.399, 3.158, 10.036], [7.738, 10.564, 8.974]], "Ta": [[2.022, 3.129, 1.32], [4.6, 9.028, 3.836], [4.241, 5.438, 2.802], [10.681, 3.82, 6.135], [1.325, 8.438, 2.237], [7.684, 0.926, 7.984], [6.573, 5.305, 10.907], [2.774, 3.143, 4.931], [3.943, 7.396, 11.407], [11.079, 1.636, 9.04], [7.911, 2.39, 1.389], [7.934, 8.667, 8.9], [11.265, 4.72, 10.538], [1.306, 11.427, 6.461], [2.562, 0.18, 10.738], [2.349, 8.716, 8.37], [5.132, 1.905, 10.661], [11.346, 11.466, 1.648], [8.511, 8.639, 5.254], [7.272, 4.432, 7.411]]}}, "run_times": ["melt and quench on the learned potential PET-MAD-S 1.6, 3 runs (103 atoms): 5,179 to 5,511 s each on 4 vCPUs (AMD EPYC).", "r²SCAN+rVV10 relaxation in VASP, 6 runs (96 to 103 atoms): 617 to 3,666 s each on 16 vCPUs (AMD EPYC, Intel Xeon).", "r²SCAN response to a field in VASP, 4 runs (96 to 103 atoms): 1,430 to 2,999 s each on 16 vCPUs (AMD EPYC, Intel Xeon).", "r²SCAN+rVV10 force constants in VASP, 4 runs (96 to 103 atoms): 521 to 688 s each on 16 vCPUs (AMD EPYC, Intel Xeon).", "r²SCAN+rVV10 elastic constants in VASP, 6 runs (96 to 103 atoms): 756 to 1,536 s each on 16 vCPUs (AMD EPYC, Intel Xeon).", "HSE06 levels in VASP, 4 runs (96 to 103 atoms): 268 to 416 s each on 16 vCPUs (AMD EPYC, Intel Xeon).", "r²SCAN optical spectrum in VASP, 4 runs (96 to 103 atoms): 710 to 1,037 s each on 16 vCPUs (AMD EPYC, Intel Xeon).", "melt and quench on the learned potential PET-MAD-S 1.6 (with VASP's single points, to correct its pressure), 3 runs (96 to 103 atoms): 7,442 to 8,155 s each on 4 vCPUs (AMD EPYC).", "r²SCAN response to a field in VASP (again, by damped steps, as the Born charges had missed their sum rule) (96 atoms): 2,935 s on 16 vCPUs (AMD EPYC)."]}